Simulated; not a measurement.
{"series": "CH3N(CH3)CHCHN(CH3)CH3*, on the clean faces of conductors", "what_changes": "the face", "about": "These values are gathered from the members' own records, and the series may have further members that aren't given here. A pair of members is compared in the methods that have both. The methods disagree on it if two put it in opposite orders, each by more than any stated margin, and it's otherwise too close to tell if one is within that margin. Signs are counted likewise. A percentage is null where the mean size is within the margin. Agreement between methods doesn't show that they're right.", "quantities": [{"quantity": "the energy of CH3N(CH3)CHCHN(CH3)CH3(g) → CH3N(CH3)CHCHN(CH3)CH3*, in eV", "methods_and_checks": ["Plane-wave PAW DFT. rev-vdW-DF2 made the structures and vibrations, from starts that learned potentials proposed, and r²SCAN+rVV10, optB88-vdW and RPBE are single points on those structures. optB88-vdW is close kin to rev-vdW-DF2, so their agreement shows little, and RPBE has no dispersion, so it binds large fragments too weakly. A star marks what is adsorbed. Each fragment is alone in its cell on a clean face, where a film that grows is crowded and rough. Energies are electronic, with no zero-point energy unless they say so. Against 9 binding energies of H, O and small molecules on Ru, Rh and Ir, derived from measurements, the mean absolute error was 0.33 eV (29% of the mean size) in rev-vdW-DF2, 0.49 (43%) in r²SCAN+rVV10, 0.33 (29%) in optB88-vdW and 0.29 (25%) in RPBE. In rev-vdW-DF2, all of them were too strong. RPBE's error is mostly that of NH₃ and two alkanes, which it binds too weakly or not at all. In rev-vdW-DF2, 7 differences between them of over 0.2 eV (0.61 on average) were 25% off, and 100% had the right sign. So rev-vdW-DF2 missed our pass mark (0.2 eV and 25%, with differences under 50% off and 85% right in sign). Trends between faces are barely tested. No measured case had a halogen, a precursor or a large ligand, or was on Mo or a compound."], "members": [{"member": "Co(0001)", "rev-vdW-DF2": -1.94, "r²SCAN+rVV10": -2.21, "optB88-vdW": -1.9, "RPBE": 0.39}, {"member": "δ-Ni₂Si(100)", "rev-vdW-DF2": -2.4, "r²SCAN+rVV10": -2.73, "optB88-vdW": -2.43, "RPBE": -0.69}], "agreement": {"margin": 0.05, "all methods but RPBE": {"on_each_member's_sign": {"agree": 2, "disagree": 0}, "on_each_pair's_order": {"agree": 1, "disagree": 0}}, "all methods": {"on_each_member's_sign": {"agree": 1, "disagree": 1}, "on_each_pair's_order": {"agree": 1, "disagree": 0}}, "r²SCAN+rVV10 against rev-vdW-DF2": {"on_each_member's_sign": {"agree": 2, "disagree": 0}, "on_each_pair's_order": {"agree": 1, "disagree": 0}, "mean_difference": -0.3, "mean_absolute_difference_as_percent_of_the_mean_size": 13.8, "mean_absolute_difference_in_changes_between_members_as_percent_of_their_mean_size": 13.0}, "optB88-vdW against rev-vdW-DF2": {"on_each_member's_sign": {"agree": 2, "disagree": 0}, "on_each_pair's_order": {"agree": 1, "disagree": 0}, "mean_difference": 0.005, "mean_absolute_difference_as_percent_of_the_mean_size": 1.6, "mean_absolute_difference_in_changes_between_members_as_percent_of_their_mean_size": 15.2}, "RPBE against rev-vdW-DF2": {"on_each_member's_sign": {"agree": 1, "disagree": 1}, "on_each_pair's_order": {"agree": 1, "disagree": 0}, "mean_difference": 2.02, "mean_absolute_difference_as_percent_of_the_mean_size": 93.1, "mean_absolute_difference_in_changes_between_members_as_percent_of_their_mean_size": 134.8}}}]}